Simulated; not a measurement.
{"formula": "La2InSn", "space_group": "Imma", "property": "electric field gradients and quadrupole couplings", "method": {"name": "r²SCAN", "program": "dft", "known_error": "In our tests on 74 crystals, none a known magnet or with a U, 83 quadrupole couplings lay typically 10% from the measured ones, but small ones can be far off, and in four salts with nearly degenerate d orbitals Fe's Mössbauer splittings were mostly 1.6 to 3 times too large."}, "notes": ["The gradients are for atoms at rest. Vzz is the tensor's principal value of largest size. A coupling is the size of eQVzz/h, for the isotope's tabulated quadrupole moment Q (Stone, IAEA, INDC(NDS)-0833, 2021).", "Spin–orbit coupling is left out, which can move the gradients at and beside In and Sn. In our tests it moved some heavy elements' by next to nothing, and Bi's in Bi₂Se₃ by over half.", "The gradients are those of the magnetic state, whose order, uneven filling of the orbitals or slight distortion can give a site a gradient or an asymmetry that the structure's symmetry forbids. Where it makes a site's atoms differ, the largest is given. An NQR line leaves out the hyperfine field of that order, which would split it."], "caution": "Some of these results are doubtful; see the notes after them.", "structure": {"cell": {"a": 7.11, "b": 9.16, "c": 7.417}, "sites": [["La", "8g", 0.25, 0.0296, 0.25], ["In", "4e", 0, 0.25, 0.5438], ["Sn", "4e", 0, 0.25, 0.9567]], "relaxed_in": "r²SCAN", "starting_structure": "a calculated one from the Alexandria database"}, "values": {"sites": {"La": {"Vzz_1e21_V_per_m2": 5.61, "asymmetry": 0.68, "isotope": "139La", "quadrupole_coupling_size_MHz": 28.0, "highest_NQR_line_MHz": 5.69}, "In": {"Vzz_1e21_V_per_m2": -14.7, "asymmetry": 0.72, "Vzz_axis": "along b", "isotope": "115In", "quadrupole_coupling_size_MHz": 275, "highest_NQR_line_MHz": 43.9}, "Sn": {"Vzz_1e21_V_per_m2": -14.4, "asymmetry": 0.5}}}, "ground_state": {"method": "r²SCAN", "program": "dft", "energy_above_hull_meV_per_atom": 63, "magnetic_order": "antiferromagnetic"}, "notes_on_the_results": {"notes": ["By Löwdin's projections, In's p orbital along the axis of Vzz holds 0.86 electrons, and the two across it 0.65 each on average. These counts move charge from anions to cations, so they compare only between sites with like neighbours, and to about 0.03 electron. In our tests such counts followed large changes of a gradient, but not always those of about 10%.", "At La and Sn, a coarser mesh of k-points may change the gradient by up to a quarter, or by 0.04 × 10²¹ V/m² where it is small.", "The remaining notes are on the crystal's structure and ground state.", "Another structure of this formula, one from Alexandria in space group Amm2, lies 54 meV per atom below the crystal.", "Only some starts reach its moments, and DFT often gives such a metal moments that the real one lacks, so this one's may not be real."]}, "run_times": {"this_property": ["r²SCAN single point with electric field gradients, 2 runs (8 atoms, spin-polarised): 96 s (10×10×10 k-mesh) and 2.8 min (12×12×12 k-mesh) on 16 vCPUs (AMD EPYC).", "r²SCAN single point (8 atoms, 7×7×7 k-mesh, spin-polarised): 37 s on 16 vCPUs (AMD EPYC).", "Together these used 80 vCPU-minutes."]}}